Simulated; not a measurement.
{"formula": "Ta9VO25", "space_group": "I-4", "property": "point defect", "of": {"defect": "Ti on Ta's site", "site": ["Ta", "8g", 0.1184, 0.6764, 0.997]}, "method": {"name": "r²SCAN supercell at one k-point, searched from several starting structures in PBEsol, relaxed in VASP, given its energies by single points in our DFT code, corrected for its size, and set against HSE06's band edges", "program": "VASP 6.6.1 for the supercells' structures, with our DFT code for their energies, our DFT code for the band edges and the permittivity, and pydefect 0.10.1 for the correction", "known_error": "Twenty-four acceptors' levels were 0.26 eV from measured ones on average, and mostly too deep; formation energies were 0.5 eV off for Schottky and Frenkel pairs, nearly all in halides, and a like calculation of neutral oxygen vacancies was 0.8 eV off. All those tests but the oxygen vacancies' had VASP's energies for the supercells, and not our DFT code's. The cells weren't relaxed again in our DFT code, which would usually change the energies only slightly."}, "notes": ["Where Ti has a partly filled d or f shell, its levels are less sure, since r²SCAN misplaces such a shell.", "Its structure at a charge of +1 isn't described here, and may differ by bonds that are broken or made. Only the nearest neighbours are listed, so longer bonds may be left out. In such a compound of Ta and V, HSE06's gap may be too wide as well as too narrow, and the levels' depths err with it. The edges' error also passes into the formation energies of charged states, and of those with a shallow or localised carrier.", "The remaining notes are on the crystal's structure and ground state.", "In our tests on thirteen oxides of pentavalent V, the gap in r²SCAN was from 13% narrower than the measured one to 30% wider, and more often wider."], "caution": "Some of these results are doubtful; see the notes after them.", "values": {"host_band_gap_eV": 4.05, "stable_charges": null, "transition_levels": [{"charges": "+2/+1", "above_valence_band_eV": null, "below_conduction_band_eV": null}, {"charges": "+1/-1", "above_valence_band_eV": null, "below_conduction_band_eV": null}], "formation_energy_with_fermi_level_at_valence_band_top_eV": {"+2": null, "+1": null, "-1": 2.8}, "formation_energy_with_fermi_level_in_mid_gap_eV": 0.77, "growth_for_these_energies": {"favours_the_defect": "most", "chemical_potentials_from_elements_at_0_K_eV": {"Ti": -7.78, "Ta": -8.12}, "in_equilibrium_with": ["O₂ gas at 1000 K and 1 bar", "solid TaVO₅ from the Materials Project", "solid TiO₂ from the Materials Project"]}, "unpaired_electrons": {"+2": null, "+1": 0, "-1": 0}}, "structure": {"cell": {"a": 15.734, "c": 3.828}, "sites": [["Ta", "2a", 0, 0, 0], ["Ta", "8g", 0.1033, 0.2201, 0.9984], ["Ta", "8g", 0.1184, 0.6764, 0.997], ["V", "2c", 0, 0.5, 0.25], ["O", "2b", 0, 0, 0.5], ["O", "8g", 0.0114, 0.7211, 0.9954], ["O", "8g", 0.052, 0.1157, 0], ["O", "8g", 0.0563, 0.4275, 0.4885], ["O", "8g", 0.1128, 0.2524, 0.4975], ["O", "8g", 0.1475, 0.6585, 0.5024], ["O", "8g", 0.1767, 0.7833, 0.0066]], "relaxed_in": "r²SCAN", "starting_structure": "a calculated one from the Materials Project"}, "ground_state": {"method": "r²SCAN", "program": "our DFT code", "energy_above_hull_meV_per_atom": 0, "magnetic_order": "none"}, "notes_on_the_results": {"notes": ["Charges from +3 to −1 were calculated, in a supercell of 105 atoms whose images lie 11.5 Å apart. There, at one mean-value k-point, away from Γ, VASP relaxed 16 defect structures with PBEsol, and then, with r²SCAN, the best at each charge that the defect held. A relaxation stops, often at its first step in the second functional, once it is predicted to gain under 4 meV more in the first or 8 meV in the second, and that gain is counted. One that runs out of steps may have up to 50 meV left. The size correction (after Kumagai and Oba) uses a static permittivity of 35 to 55 by axis. Of three sites it is on the one that is lowest at a charge of −1, by 0.01 and 0.50 eV in PBEsol. Its other charges were started only there, and on another site its levels may differ.", "Aligned by the mean electrostatic potential, HSE06's valence-band top lies 0.70 eV below r²SCAN's, and its conduction-band bottom 0.35 eV above r²SCAN's, whose gap is 3.00 eV with the supercell's settings. These values leave out spin–orbit coupling, which hardly changes the ground state's gap. Unless it is said below, a deep level stays put while those edges move, so its depth changes by that edge's shift.", "The formation energies and levels are from single points in our DFT code with r²SCAN, at the same k-point, on the structures that VASP relaxed: the perfect cell's and the defect's at charges of +3, +2, +1, 0 and −1, and also as the trapped hole distorts it. The elements' energies are our DFT code's too, as the chemical potentials are. The structures, the spins, the orbitals that decide which states count and the relaxation that follows a capture are VASP's. So are r²SCAN's own gap and band edges above.", "At a charge of −1, it has 5 O at 1.78 to 2.02 Å, where Ta had 5 O at 1.83 to 2.02 Å. At a charge of +2, with one unpaired electron and 92% of the atoms' spin on two O, it has 6 O at 1.80 to 2.12 Å, where Ta had 5 O at 1.83 to 2.02 Å, and lies 0.5 Å off the site, and one O atom has moved 1.4 Å off its site.", "The following capture's numbers are only for information, and aren't settled, since one of its two states is never stable. At a charge of 0 the defect can capture an electron from the conduction-band bottom, which frees 3.22 eV. The atoms then move, by 2.6 amu^½ Å in mass-weighted distance, and give 1.19 eV to phonons, so the emission peaks at 2.03 eV. Of that relaxation, 0.33 eV is the correction for the cell's size, mostly for the ions' polarisation beyond it. The motion and its forces are only those within the cell. By the forces that set off that motion, the phonons' mean energy is 61 meV, and so the Huang–Rhys factor is 20. That makes the band 0.63 eV wide at half its height in the cold, and 0.70 eV at 300 K. The two states' parabolas cross 0.86 eV up, which is the classical barrier to capture without light. Any error in HSE06's gap passes into these energies. This capture is at the level (0/−1), 0.83 eV above the valence-band top and 3.22 eV below the conduction-band bottom. That isn't among the levels above, since the state at a charge of 0 misses being stable by 0.34 eV where it comes nearest. In that state the hole traps itself. 64% of its orbital is on one O, with 25% in all on two more O nearby. The first O's bond to Ta, of 1.87 Å, lengthens by 0.12 Å, and its bond to Ti, of 1.89 Å, lengthens by 0.13 Å.", "The closed shell at a charge of +1 came out unstable beside a stable open one, from whose structure it wasn't started. So a lower form or spin of it may have been missed, and its energy and levels aren't settled.", "These numbers aren't settled, and are only for information. With the Fermi level at the valence-band top, the formation energy came out at 0.91 eV at a charge of +1.", "O₂ is taken as no richer than at 1000 K and 1 bar, and all else is at 0 K. With the Fermi level near enough to the valence-band top, or less than 1.25 eV below the conduction-band bottom, its energy is below zero, so it would form until it had pushed the Fermi level back.", "With two or more holes, this defect may have a lower structure than the search found, since two O atoms can then bond, and not every pair was tried. So the values that this is likeliest to change aren't given, and the others are for the structures that were found."]}, "run_times": {"this_property": ["Our DFT code, r²SCAN single point, 8 runs: from 26 s (35 atoms, 24 k-points) to 4.4 min (105 atoms, 1 k-point, spin-polarised) on 4 vCPUs, summing to 19 min.", "Our DFT code, HSE06 single point with band energies (35 atoms, 24 k-points, bands at 3 k-points): 5.2 min on 16 vCPUs (AMD EPYC).", "Our DFT code, r²SCAN single point with band energies (35 atoms, 40 k-points, bands at 4 k-points): 15 s on 16 vCPUs (AMD EPYC).", "Our DFT code, r²SCAN single point with band energies (35 atoms, 40 k-points, bands at 13 k-points): 52 s on 4 vCPUs (Intel Xeon).", "Our DFT code, r²SCAN DFPT Γ-point phonons, permittivity and Born charges with their ground state (35 atoms, 24 k-points, further k-points of its own for the field's response): 2.6 min on 16 vCPUs (AMD EPYC).", "Our DFT code, r²SCAN DFPT Γ-point phonons with their ground state (35 atoms, 80 k-points): 4.8 min on 16 vCPUs (AMD EPYC).", "pydefect, finite-size charge corrections, 28 runs: 2 to 4 s each on 4 vCPUs, summing to 68 s.", "Its runs, timed or not, include those on the perfect crystal, and any on an element, but not those behind its hull of competing phases."]}}